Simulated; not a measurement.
{"series": "on bare Ru(0001): first L is adsorbed alone; and in this step it breaks at its C–H bond", "what_changes": "the ligand L", "about": "These values are gathered from the members' own records, and the series may have further members that aren't given here. A pair of members is compared in the methods that have both. The methods disagree on it if two put it in opposite orders, each by more than any stated margin, and it's otherwise too close to tell if one is within that margin. Signs are counted likewise. A percentage is null where the mean size is within the margin. Agreement between methods doesn't show that they're right.", "quantities": [{"quantity": "the barrier from the lowest earlier minimum on the surface to the saddle, in eV", "methods_and_checks": ["Plane-wave PAW DFT on slabs in the DFT code, with no zero-point terms. A learned potential proposed the structures, r²SCAN+rVV10 converged them, and any other method is a single point on those. This sort of step passed our check against measurements. Against 3 measured barriers to breaking a C–H bond of an alkyl or of formate, on Cu and Al, with zero-point terms added, r²SCAN+rVV10 was off by 0.17 eV on average (16% of their mean size), and too low in each. On the same structures the error was 0.20 eV (19%) in rev-vdW-DF2, 0.23 eV (22%) in RPBE. Of 2 differences over 0.3 eV between those cases, r²SCAN+rVV10 had the right sign in 2, and was off by 0.21 eV (30%) on average. One reference rests on a desorption peak with an assumed prefactor, and no other bond or metal was checked. RPBE has no dispersion term, so can put a state that dispersion binds, as it does a large adsorbed molecule, far too high. The methods' agreement is therefore also counted without it."], "members": [{"member": "Cp", "r²SCAN+rVV10": 0.91, "rev-vdW-DF2": 0.89, "RPBE": 0.95}, {"member": "Et", "r²SCAN+rVV10": 0.2, "rev-vdW-DF2": 0.24, "RPBE": 0.41}, {"member": "Me", "r²SCAN+rVV10": 0.43, "rev-vdW-DF2": 0.43, "RPBE": 0.48}, {"member": "NMe₂", "r²SCAN+rVV10": 0.44, "rev-vdW-DF2": 0.41, "RPBE": 0.45}, {"member": "OMe", "r²SCAN+rVV10": 0.71, "rev-vdW-DF2": 0.72, "RPBE": 0.82}], "agreement": {"margin": 0.03, "all methods but RPBE": {"on_each_member's_sign": {"agree": 5, "disagree": 0}, "on_each_pair's_order": {"agree": 9, "disagree": 0, "too_close_to_tell": 1}}, "all methods": {"on_each_member's_sign": {"agree": 5, "disagree": 0}, "on_each_pair's_order": {"agree": 9, "disagree": 0, "too_close_to_tell": 1}}, "rev-vdW-DF2 against r²SCAN+rVV10": {"on_each_member's_sign": {"agree": 5, "disagree": 0}, "on_each_pair's_order": {"agree": 9, "disagree": 0, "too_close_to_tell": 1}, "mean_difference": 0.0, "mean_absolute_difference_as_percent_of_the_mean_size": 3.7, "mean_absolute_difference_in_changes_between_members_as_percent_of_their_mean_size": 10.0}, "RPBE against r²SCAN+rVV10": {"on_each_member's_sign": {"agree": 5, "disagree": 0}, "on_each_pair's_order": {"agree": 9, "disagree": 0, "too_close_to_tell": 1}, "mean_difference": 0.084, "mean_absolute_difference_as_percent_of_the_mean_size": 15.6, "mean_absolute_difference_in_changes_between_members_as_percent_of_their_mean_size": 27.6}}}, {"quantity": "the largest rise on the whole way from the reactants to the products, any desorption included, in eV", "methods_and_checks": ["Plane-wave PAW DFT on slabs in the DFT code, with no zero-point terms. A learned potential proposed the structures, r²SCAN+rVV10 converged them, and any other method is a single point on those. This sort of step passed our check against measurements. Against 3 measured barriers to breaking a C–H bond of an alkyl or of formate, on Cu and Al, with zero-point terms added, r²SCAN+rVV10 was off by 0.17 eV on average (16% of their mean size), and too low in each. On the same structures the error was 0.20 eV (19%) in rev-vdW-DF2, 0.23 eV (22%) in RPBE. Of 2 differences over 0.3 eV between those cases, r²SCAN+rVV10 had the right sign in 2, and was off by 0.21 eV (30%) on average. One reference rests on a desorption peak with an assumed prefactor, and no other bond or metal was checked. RPBE has no dispersion term, so can put a state that dispersion binds, as it does a large adsorbed molecule, far too high. The methods' agreement is therefore also counted without it."], "members": [{"member": "Cp", "r²SCAN+rVV10": 0.91, "rev-vdW-DF2": 0.89, "RPBE": 0.95}, {"member": "Et", "r²SCAN+rVV10": 0.2, "rev-vdW-DF2": 0.24, "RPBE": 0.41}, {"member": "Me", "r²SCAN+rVV10": 0.43, "rev-vdW-DF2": 0.43, "RPBE": 0.48}, {"member": "NMe₂", "r²SCAN+rVV10": 0.44, "rev-vdW-DF2": 0.41, "RPBE": 0.45}, {"member": "OMe", "r²SCAN+rVV10": 0.71, "rev-vdW-DF2": 0.72, "RPBE": 0.82}], "agreement": {"margin": 0.03, "all methods but RPBE": {"on_each_member's_sign": {"agree": 5, "disagree": 0}, "on_each_pair's_order": {"agree": 9, "disagree": 0, "too_close_to_tell": 1}}, "all methods": {"on_each_member's_sign": {"agree": 5, "disagree": 0}, "on_each_pair's_order": {"agree": 9, "disagree": 0, "too_close_to_tell": 1}}, "rev-vdW-DF2 against r²SCAN+rVV10": {"on_each_member's_sign": {"agree": 5, "disagree": 0}, "on_each_pair's_order": {"agree": 9, "disagree": 0, "too_close_to_tell": 1}, "mean_difference": 0.0, "mean_absolute_difference_as_percent_of_the_mean_size": 3.7, "mean_absolute_difference_in_changes_between_members_as_percent_of_their_mean_size": 10.0}, "RPBE against r²SCAN+rVV10": {"on_each_member's_sign": {"agree": 5, "disagree": 0}, "on_each_pair's_order": {"agree": 9, "disagree": 0, "too_close_to_tell": 1}, "mean_difference": 0.084, "mean_absolute_difference_as_percent_of_the_mean_size": 15.6, "mean_absolute_difference_in_changes_between_members_as_percent_of_their_mean_size": 27.6}}}, {"quantity": "the reaction energy, in eV", "methods_and_checks": ["Plane-wave PAW DFT on slabs in the DFT code, with no zero-point terms. A learned potential proposed the structures, r²SCAN+rVV10 converged them, and any other method is a single point on those. This sort of step passed our check against measurements. Against 3 measured barriers to breaking a C–H bond of an alkyl or of formate, on Cu and Al, with zero-point terms added, r²SCAN+rVV10 was off by 0.17 eV on average (16% of their mean size), and too low in each. On the same structures the error was 0.20 eV (19%) in rev-vdW-DF2, 0.23 eV (22%) in RPBE. Of 2 differences over 0.3 eV between those cases, r²SCAN+rVV10 had the right sign in 2, and was off by 0.21 eV (30%) on average. One reference rests on a desorption peak with an assumed prefactor, and no other bond or metal was checked. RPBE has no dispersion term, so can put a state that dispersion binds, as it does a large adsorbed molecule, far too high. The methods' agreement is therefore also counted without it."], "members": [{"member": "Cp", "r²SCAN+rVV10": 0.32, "rev-vdW-DF2": 0.34, "RPBE": 0.4}, {"member": "Et", "r²SCAN+rVV10": -0.5, "rev-vdW-DF2": -0.41, "RPBE": -0.18}, {"member": "Me", "r²SCAN+rVV10": -0.21, "rev-vdW-DF2": -0.16, "RPBE": -0.09}, {"member": "NMe₂", "r²SCAN+rVV10": -0.33, "rev-vdW-DF2": -0.32, "RPBE": -0.23}, {"member": "OMe", "r²SCAN+rVV10": -0.04, "rev-vdW-DF2": 0.0, "RPBE": 0.15}], "agreement": {"margin": 0.03, "all methods but RPBE": {"on_each_member's_sign": {"agree": 4, "disagree": 0, "too_close_to_tell": 1}, "on_each_pair's_order": {"agree": 10, "disagree": 0}}, "all methods": {"on_each_member's_sign": {"agree": 4, "disagree": 1}, "on_each_pair's_order": {"agree": 9, "disagree": 1}}, "rev-vdW-DF2 against r²SCAN+rVV10": {"on_each_member's_sign": {"agree": 4, "disagree": 0, "too_close_to_tell": 1}, "on_each_pair's_order": {"agree": 10, "disagree": 0}, "mean_difference": 0.042, "mean_absolute_difference_as_percent_of_the_mean_size": 15.0, "mean_absolute_difference_in_changes_between_members_as_percent_of_their_mean_size": 9.8}, "RPBE against r²SCAN+rVV10": {"on_each_member's_sign": {"agree": 4, "disagree": 1}, "on_each_pair's_order": {"agree": 9, "disagree": 1}, "mean_difference": 0.162, "mean_absolute_difference_as_percent_of_the_mean_size": 57.9, "mean_absolute_difference_in_changes_between_members_as_percent_of_their_mean_size": 29.5}}}]}